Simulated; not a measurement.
{"formula": "WTe2", "space_group": "P-6m2", "property": "refractive index and optical absorption", "method": {"name": "r²SCAN with spin–orbit coupling, by independent particles, with the shift that would give HSE06's gap without the coupling, and without excitons, local fields or phonons", "program": "dft", "known_error": "In our tests it missed 15 measured gaps of compounds of Tl, Pb or Bi by 0.4 eV on average, mostly too low, and eight refractive indices were 4% too high."}, "notes": ["Each transition is smeared by 0.1 eV, which limits how well an onset is placed.", "Local fields would lower the index and the absorption most for light polarised perpendicular to its layers. In our tests on four layered semiconductors, that index less the one within the layers was 0.2 to 0.6 too high, so a large birefringence may be half the real one, and a small one many times too small or of the wrong sign.", "The onsets share the error of HSE06's gap. In our tests on 150 semiconductors to which it gave 1 to 4 eV, HSE06 missed the measured gap by 0.3 eV on average, and was up to about 1 eV too narrow in ionic ones.", "The remaining notes are on the crystal's structure and ground state.", "Without spin–orbit coupling, a narrow gap in r²SCAN+rVV10 of a compound of Sb, Te, Hg or Tl can be too wide as well as too narrow.", "With spin–orbit coupling a gap in r²SCAN+rVV10 is usually too narrow, so it needn't be nearer the real one than the gap without."], "caution": "The crystal's structure or ground state is in some doubt; see the notes after the results.", "structure": {"cell": {"a": 3.543, "c": 28.901}, "sites": [["W", "1a", 0, 0, 0], ["W", "1d", "1/3", "2/3", 0.5], ["W", "2g", 0, 0, 0.2525], ["Te", "2g", 0, 0, 0.4378], ["Te", "2h", "1/3", "2/3", 0.0622], ["Te", "2i", "2/3", "1/3", 0.1904], ["Te", "2i", "2/3", "1/3", 0.3148]], "relaxed_in": "r²SCAN+rVV10", "starting_structure": "a calculated one from the Open Quantum Materials Database"}, "values": {"refractive_index_at_long_wavelengths": 3.76, "electronic_permittivity": 14.1, "refractive_index_at_589_nm": 4.25, "refractive_index_at_589_nm_by_polarisation": {"across c": 4.51, "along c": 3.74}, "birefringence_at_long_wavelengths": 0.849, "birefringence_at_589_nm": 0.774, "abbe_number": null, "onset_of_direct_absorption_at_1_per_μm_eV": 1.09, "onset_above_band_gap_eV": 0.03, "onset_of_direct_absorption_at_10_per_μm_eV": 1.67, "direct_absorption_at_589_nm_per_μm": 20, "efficiency_of_an_ideal_solar_cell_0.5_μm_thick_by_direct_absorption_percent": 31.2}, "ground_state": {"method": "r²SCAN+rVV10", "program": "dft", "energy_above_hull_meV_per_atom": 40, "magnetic_order": "none"}, "notes_on_the_results": {"notes": ["Every transition is moved up by 0.29 eV, which without the coupling would make the least direct gap 1.39 eV, as in HSE06. The coupling narrows r²SCAN's least direct gap by 0.32 eV, to 0.77 eV, which the shift makes 1.06 eV. It narrows r²SCAN's band gap by 0.32 eV, and the same change turns the 1.39 eV in HSE06 into 1.06 eV.", "Some polarisation reaches 1 per μm at 1.07 eV, and at 1.84 eV all of them do, a spread of 0.76 eV. By axis, it is first reached at 1.07 eV across c and 1.84 eV along c.", "Up to 8 eV, the mean ε₂, smoothed, has peaks of 14 at 3.2 eV, 17 at 4.7 eV and 12 at 5.8 eV.", "Light of 589 nm lies above the direct gap, so the index there is the real part of a complex one, which we haven't tested and which can change fast with the wavelength. The mean index doesn't rise from 656 nm to 486, where it is 4.36 and 4.10, so it has no Abbe number.", "Sunlight (AM1.5G) offers 45.0 mA/cm² above the band gap of 1.06 eV, of which a film 500 nm thick on a mirror, with no reflection at its front, absorbs 43.9. With only the radiative loss of a perfect absorber with that gap, a film's efficiency would be 31.2%.", "Without the coupling, by the same functional and shift, absorption would reach 1 per μm at 1.39 eV, which is at its band gap of 1.39 eV; the spread between polarisations would be 0.76 eV; at 589 nm the absorption would be 19 per μm and the index 4.44; a film's efficiency would be 33.3%.", "The remaining notes are on the crystal's structure and ground state.", "The crystal lies 40 meV per atom above another structure of this formula, one from the Materials Project in space group Pmn2_1."]}, "run_times": {"this_property": ["r²SCAN single point, 2 runs (12 atoms): 15 s (49 k-points) and 40 s (242 k-points) on 4 vCPUs.", "r²SCAN single point with band energies, 2 runs (12 atoms, 49 k-points): 12 s (bands at 6 k-points) and 30 s (bands at 39 k-points) on 4 vCPUs (AMD EPYC).", "HSE06 single point with band energies (12 atoms, 64 k-points, bands at 2 k-points): 87 s on 16 vCPUs (Intel Xeon).", "r²SCAN+SOC single point with band energies (12 atoms, 49 k-points, with a search for the band edges): 3.0 min on 16 vCPUs (AMD EPYC).", "r²SCAN+SOC single point with independent-particle optics (12 atoms, 288 k-points, 2,304-point k-mesh for the optics, 154 empty bands): 33 min on 16 vCPUs (AMD EPYC).", "r²SCAN single point with independent-particle optics (12 atoms, 288 k-points, 2,304-point k-mesh for the optics, 77 empty bands): 2.2 min on 16 vCPUs (AMD EPYC).", "r²SCAN single point with independent-particle optics (12 atoms, 64 k-points, 77 empty bands): 9.4 min on 4 vCPUs (Intel Xeon).", "Together these used 11 vCPU-hours."]}}